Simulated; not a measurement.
{"title": "On bare monoclinic HfO₂(-111), SiBr₄ converts the oxide: one Hf atom leaves with Br ligands, and the rest of the reagent stays", "sort": "conversion", "process": "A model of a step in thermal atomic layer etching. Materials and reagents are varied systematically, so this pair needn't be a known or workable etch.", "surface": "bare monoclinic HfO₂(-111). The reacting atom is one of the top Hf atoms, chosen for its low coordination. It starts with 6 O as neighbours.", "notation": "Each energy is that of its equation's right side less the left, so it's negative where energy is released. What isn't in square brackets is a gas.", "series": [{"series": "On oxides, SiBr₄ converts the oxide: a metal atom leaves with Br ligands, and the rest of the reagent stays", "what_changes": "the surface", "here": "bare monoclinic HfO₂(-111)"}], "method": {"slab": "The slab was cut from the bulk crystal, with 3 trilayers, of which the lowest is held. Its back is bare and relaxed. For this record DFT relaxed all but the 36 held atoms of the slab's 108 (Hf₃₆O₇₂), in a periodic cell of 11.87 by 12.09 Å at 114° (1.31 nm²) that is 27.5 Å high.", "dft": "Plane-wave PAW DFT in our DFT code, with a cutoff of 570 eV (around which the plane waves fade out), the Γ point alone, Gaussian smearing of 0.02 eV and a dipole correction. Each gas is one molecule in a box, at the same cutoff. Structures were converged on r²SCAN+rVV10's own forces, to 0.03 eV/Å unless a doubt says otherwise, by our optimiser, in which a learned potential only chooses the next point. Each energy is then a single point with a search for lower electronic states, magnetic ones included. The values in HSE06-D3(BJ), rev-vdW-DF2, RPBE and ωB97M-V are such single points on r²SCAN+rVV10's structures, and not those methods' own minima or saddles. RPBE has no dispersion term, so can put a state that dispersion binds, as it does a large adsorbed molecule, far too high.", "search": "Each changed surface was searched with the potential PET-MAD-S 1.6, learned from r²SCAN without spin, with D3(BJ) added, in 432 relaxations from random starts, short hot dynamics, ligands placed anew and hops of anions. Only forms in which every ligand is whole and bonded to some metal atom or the new centre, and no other metal atom has moved by over 1.6 Å, were counted. Those counts include a deeper search, from new starts and with more moves of anions, for the surface with 1 Si in place of its Hf atom. Molecules' shapes and spins were searched with the learned potential OrbMol-v2. DFT relaxed the lowest one or few of each, and its own lowest is given. A lower form may exist."}, "known_errors": ["This sort of step hasn't been checked against measurements on surfaces.", "A search with twice the effort and another seed led DFT to a form of one of the changed surfaces over 0.1 eV lower in 11 of 46 repeated cases (by up to 1.33 eV). Those repeats were made without any deeper search. On halides, slabs with 1.5 to 2.1 times the atoms changed 12 cases' energies by 0.076 eV on average (2.1% of their mean size), and by at most 0.22. VASP, on the same structures and where it found the same total moments, changed 26 cases' energies by 0.035 eV on average (1.3% of their mean size), and by at most 0.18. A finer k-mesh changed 24 cases' energies by 0.007 eV on average (0.2% of their mean size), and by at most 0.08.", "With two or more ligands on the atom, one search alone can miss a far lower form. ", "Molecules and crystals passed our check of the changes between like cases, against measured or tabulated enthalpies, which include the vibrations that these energies lack. r²SCAN+rVV10's mean errors, with their shares of the enthalpies' mean size, were 0.17 eV (5%) for 19 sublimations of halides, 0.10 eV (9%) for 13 gaseous dimers and adducts, 0.31 eV (33%) for 9 gas reactions that each exchange two to four F for Cl (half of it from InF₃ alone) and 0.33 eV (35%) for 4 reactions that form gaseous acetylacetonates. In the first two groups its values mostly lie above the enthalpies. On r²SCAN+rVV10's structures the four shares were 4, 8, 50 and 52% in HSE06-D3(BJ); 11, 10, 39 and 46% in rev-vdW-DF2; 43, 42, 41 and 53% in RPBE; 4, 5, 35 and 24% in ωB97M-V.", "Energies are electronic ones, extrapolated to no smearing, with no zero-point, thermal or entropy terms and no spin–orbit coupling. They hold for this slab and coverage, and the slab's size wasn't varied for this case.", "These are differences between minima. No barrier was calculated, nor any decomposition of the ligands, and each gas is the one written molecule, though some would condense or form larger ones.", "A conversion counts from the free reagent and the bare surface, so it includes the binding of all that stays. The merely adsorbed reagent may lie far lower, so a negative value doesn't show that the oxide is etched."], "values": [{"quantity": "energy of the conversion", "definition": "[the starting surface] + SiBr₄ → [the surface with 1 Si in place of its Hf atom] + HfBr₄", "eV": {"r²SCAN+rVV10": 0.97, "HSE06-D3(BJ)": 1.06, "rev-vdW-DF2": 0.88, "RPBE": 0.45, "ωB97M-V": 1.05}, "agreement": "The 4 methods with dispersion agree on the sign, and span 0.18 eV, or 19% of r²SCAN+rVV10's value. RPBE, without dispersion, has the same sign as r²SCAN+rVV10."}], "states": {"about": "All of these are r²SCAN+rVV10's, unless a key names another method. An atom's number is its place in the cell, and a bonded neighbour is any atom within about 1.3 times the sum of the covalent radii. A slab's gap and edges are those of the whole thin slab at its k-points, surface states and underside included, so they aren't the material's own. Where a molecule has no bound empty level, its LUMO is a state of its box. The dipole is the whole cell's, and is positive where its positive end is on top. Numbers differ from state to state. Positions are those of the reacting atom, its ligands and their bonded neighbours, or of the atoms around a vacancy, with the vacuum along +z.", "each": [{"state": "the starting surface", "formula": "Hf₃₆O₇₂", "bonded_neighbours_Å": {"Hf99": "O106 1.97, O75 1.99, O96 2.11, O78 2.24, O102 2.26, O105 2.26"}, "bonds_that_tie_it_to_the_surface_Å": {"Hf99": [1.97, 1.99, 2.11, 2.24, 2.26, 2.26]}, "bader_charges_e": {"Hf99": 2.69}, "gap_eV": {"r²SCAN+rVV10": 4.56, "HSE06-D3(BJ)": 5.67}, "band_edges_from_the_vacuum_eV": {"r²SCAN+rVV10": {"highest_filled": -6.86, "lowest_empty": -2.3}, "HSE06-D3(BJ)": {"highest_filled": -7.54, "lowest_empty": -1.87}}, "dipole_e_Å": 0.0, "positions_Å": "O75 -0.26 2.71 12.28; O78 -3.05 3.57 12.62; O96 0.09 5.15 13.83; Hf99 -1.19 3.47 13.87; O102 -2.40 1.60 14.22; O105 -2.34 5.36 14.33; O106 0.33 2.60 14.77"}, {"state": "SiBr₄", "formula": "SiBr₄", "bonded_neighbours_Å": {"Si1": "Br4 2.19, Br3 2.19, Br5 2.19, Br2 2.19"}, "bader_charges_e": {"Si1": 2.72, "Br5": -0.68}}, {"state": "the surface with 1 Si in place of its Hf atom", "formula": "Hf₃₅SiO₇₂", "other_starts_relaxed_by_dft_lie_higher_by_eV": [0.25, 0.27], "bonded_neighbours_Å": {"Si108": "O105 1.64, O75 1.66, O96 1.66, O78 1.69, Hf82 2.89"}, "bonds_that_tie_it_to_the_surface_Å": {"Si108": [1.64, 1.66, 1.66, 1.69]}, "bader_charges_e": {"Si108": 3.29}, "gap_eV": {"r²SCAN+rVV10": 4.39, "HSE06-D3(BJ)": 5.51}, "band_edges_from_the_vacuum_eV": {"r²SCAN+rVV10": {"highest_filled": -7.18, "lowest_empty": -2.79}, "HSE06-D3(BJ)": {"highest_filled": -7.89, "lowest_empty": -2.38}}, "dipole_e_Å": -0.3, "positions_Å": "O75 -0.17 2.82 12.15; O78 -2.52 3.52 13.09; Hf82 1.39 1.77 13.28; O96 -0.16 5.06 13.56; O105 0.02 2.69 14.52; Si108 -0.87 3.56 13.46"}, {"state": "HfBr₄", "formula": "HfBr₄", "bonded_neighbours_Å": {"Hf1": "Br3 2.45, Br4 2.45, Br2 2.45, Br5 2.45"}, "bader_charges_e": {"Hf1": 2.22, "Br2": -0.56, "Br3": -0.56, "Br4": -0.56, "Br5": -0.56}, "homo_lumo_gap_eV": {"r²SCAN+rVV10": 5.02, "HSE06-D3(BJ)": 5.81}, "positions_Å": "Hf1 8.43 7.69 7.68; Br2 9.73 6.19 6.25; Br3 6.28 6.65 8.22; Br4 9.66 8.13 9.74; Br5 8.03 9.80 6.50"}]}, "run_times": ["r²SCAN+rVV10 relaxation in our DFT code, with the learned potential PET-MAD choosing the steps, 4 runs (108 atoms): 40 to 71 s each on 16 vCPUs (AMD EPYC).", "r²SCAN+rVV10 single point in our DFT code, with a search for lower electronic states, 4 runs (108 atoms): 88 to 290 s each on 16 vCPUs (AMD EPYC, Intel Xeon).", "search for low forms with the learned potential PET-MAD and D3(BJ), 3 runs (108 to 111 atoms): 1,664 to 2,723 s each on 16 vCPUs (AMD EPYC, Intel Xeon).", "search for low forms with the learned potential PET-MAD and D3(BJ), 2 runs (108 to 111 atoms): 1,807 to 2,414 s each on 32 vCPUs (AMD EPYC).", "rev-vdW-DF2 single point in our DFT code, with a search for lower electronic states, 2 runs (108 atoms): 42 to 73 s each on 16 vCPUs (AMD EPYC).", "RPBE single point in our DFT code, with a search for lower electronic states, 2 runs (108 atoms): 43 to 66 s each on 16 vCPUs (AMD EPYC).", "HSE06-D3(BJ) single point in our DFT code, with a search for lower electronic states (108 atoms): 19 s on one H200.", "ωB97M-V single point in our DFT code, with a search for lower electronic states (108 atoms): 45 s on one H200.", "search for a molecule's low forms with the learned potential OrbMol-v2, 2 runs (5 atoms): 10 s each on 8 vCPUs (AMD EPYC, Intel Xeon).", "r²SCAN+rVV10 relaxation of a molecule in our DFT code, with the learned potential OrbMol-v2 choosing the steps, 2 runs (5 atoms): 16 to 27 s each on 16 vCPUs (AMD EPYC).", "r²SCAN+rVV10 single point of a molecule in our DFT code, with a search for lower electronic states, 2 runs (5 atoms): 37 to 78 s each on 8 vCPUs (AMD EPYC).", "rev-vdW-DF2 single point of a molecule in our DFT code, with a search for lower electronic states, 2 runs (5 atoms): 20 to 50 s each on 8 vCPUs (AMD EPYC, Intel Xeon).", "RPBE single point of a molecule in our DFT code, with a search for lower electronic states, 2 runs (5 atoms): 10 to 20 s each on 8 vCPUs (AMD EPYC, Intel Xeon).", "HSE06-D3(BJ) single point of a molecule in our DFT code, with a search for lower electronic states, 2 runs (5 atoms): 8 to 11 s each on one H200.", "ωB97M-V single point of a molecule in our DFT code, with a search for lower electronic states (5 atoms): 17 s on one H100.", "HSE06-D3(BJ) single point in our DFT code, with a search for lower electronic states (108 atoms): 22 s on one H100.", "ωB97M-V single point in our DFT code, with a search for lower electronic states (108 atoms): 55 s on one H100.", "ωB97M-V single point of a molecule in our DFT code, with a search for lower electronic states (5 atoms): 15 s on one H200."]}